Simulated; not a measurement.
{"formula": "Zr3CoC", "space_group": "Cmcm", "property": "barrier to an atom's migration", "of": {"atom": "C", "mechanism": "vacancy", "path": "the easiest"}, "method": {"name": "r²SCAN in a supercell, on paths from nudged elastic bands in the learned potential PET-OMat", "program": "The DFT code, with UPET 0.3.1 and ASE 3.30 for the paths", "known_error": ""}, "notes": ["The barrier is the least energy, above the lowest form of one isolated vacancy, at which the hops that were found join into an endless path. The energy to make the vacancy, its binding to other defects, and zero-point motion are left out.", "The supercell has 80 atoms and repeats every 11.1 Å, with the crystal's lattice held. The vacancy is neutral, since the crystal is a metal.", "The potential's own figures and the size corrections come from structures that the learned potential PET-OMat relaxed and DFT didn't. The potential was trained on PBE.", "Each energy has its own size correction, for the strain between the defect and its periodic copies, which the potential finds in a cell of 320 atoms.", "PET-OMat takes no spins as input, and learned mostly from parallel ones.", "The search follows a limited number of forms and hops, and can miss a lower path.", "Fixed settings of the search for hops, unless a run says otherwise: BFGS relaxes the defect's forms to 0.015 eV/Å or for 150 steps, whichever comes first. Each hop is first relaxed halfway along, in up to 5 of the roomiest ways past the atoms in between. Only hops that may bear on a barrier, and a few more, get a band, by one of those ways. Another way gets one only if its middle lies below that band's top, so a lower way can be missed. A band starts with 5 to 9 images between its ends, and has springs of 1 eV/Å² and the improved tangent. FIRE moves it to 0.3 eV/Å or for 25 steps, and then, with its top image climbing and looser limits for the others, to 0.04 eV/Å or for 80 steps. A band that passes a resting place is split there. A top image that hasn't settled is then moved on its own, by BFGS. A hop is given up if its ends relax to other places, if over 0.12 eV/Å is left on its top image, or if an atom jumps over 2.2 Å between images. In a larger cell BFGS relaxes each form and saddle to 0.01 eV/Å or for 110 steps, with a saddle kept from moving along its unstable mode, or along its band if none is found. It counts as lost there if its fastest atom's distance to one of its 4 nearest neighbours changes by over 0.3 Å. Any band still running 120 minutes into the search is stopped, and so is any relaxation at 180 minutes.", "Fixed settings of the denser bands in PET-OMat: up to 12 hops that still have no saddle, and may decide the easiest path or the barrier that was asked for, get such bands from two starts, and keep the lower. Those have 7 to 35 images between their ends, whatever number the run has set, and springs of 5 eV/Å². FIRE moves them whole for up to 250 steps, and only then do their top images climb, by BFGS. They are given up 220 minutes into the search, and in this potential the search's other two limits on time are 180 minutes longer than usual.", "Fixed settings of DFT's correction of a hop: it takes up to 10 quasi-Newton steps, which start from the potential's force constants and move no atom over 0.2 Å. They end once the next is predicted to change the energy by under 0.02 eV, or 0.06 after the last that is allowed, and that change is added. A saddle whose first forces reach 0.15 eV/Å (rms) is also tested by a step off it, if any step is left.", "The remaining notes are on the crystal's structure and ground state.", "r²SCAN puts the magnetic metals Cr, Fe and Co too low in energy beside many of their compounds, so one that has been made can seem unstable, most of all where that element is among its competing phases.", "r²SCAN can give a metal moments that are too large, or that the real one lacks, and can choose the wrong order."], "caution": "Some of these results are doubtful; see the notes after them.", "structure": {"cell": {"a": 3.319, "b": 11.338, "c": 8.896}, "sites": [["Zr", "4c", 0, 0.0677, 0.25], ["Zr", "8f", 0, 0.3681, 0.0647], ["Co", "4c", 0, 0.7491, 0.25], ["C", "4a", 0, 0, 0]], "relaxed_in": "r²SCAN", "starting_structure": "a calculated one from the Open Quantum Materials Database"}, "values": {"barrier_eV": 2.47, "path_crosses_the_crystal": "along a", "hops_calculated_in_DFT": [{"between": "two C sites", "length_Å": 3.32, "direction": "along a", "saddle_above_the_lowest_form_eV": 2.47}, {"between": "two C sites", "length_Å": 4.45, "direction": "along c", "saddle_above_the_lowest_form_eV": 2.72}], "neighbours_of_the_moving_atom": {"at_the_limiting_saddle": "3 Zr at 2.10 Å, 1 more Zr at 2.56 Å and 1 Co at 3.06 Å", "nearest_other_atom_there": "Zr at 3.44 Å", "nearest_Zr_there_had_they_not_moved": "1.85 to 1.91 Å", "nearest_Zr_when_it_is_on_its_lattice_site": "6 at 2.31 to 2.35 Å"}, "size_correction_in_the_barrier_eV": -0.02, "by_the_learned_potential_alone": {"barrier_eV": 2.32, "energies_along_the_limiting_hop_without_size_correction_eV": [0.0, 1.14, 2.33, 2.07, 1.86, 2.07, 2.34, 1.15, 0.0], "limiting_hop_bows_by_Å": 1.4}}, "ground_state": {"method": "r²SCAN", "program": "dft", "energy_above_hull_meV_per_atom": 70, "magnetic_order": "antiferromagnetic", "kind_of_order_is_decided_in_this_method": false}, "notes_on_the_results": {"notes": ["In the potential, and before any correction for the cell's size, the limiting hop has a resting place on the way, 0.47 eV below the saddle.", "The supercell's net moment is 0.0 μB with the vacancy at rest, and 0.2 at the saddle. Each was started from one pattern of spins, and other states of the spins or orbitals, which weren't searched, could shift the barrier.", "On the potential's vacancy and saddle, r²SCAN found forces of 0.10 eV/Å (rms). Relaxing them in r²SCAN moved atoms by up to 0.08 Å. That took 1 step for the vacancy and 1 step for the saddle.", "Of 4 candidate hops, the potential has a finished band for 3. With no correction for the cell's size, it has the limiting hop's top at 2.34 eV. The lowest hop that this calculation left to the potential is one of 5.55 Å along ⟨201⟩, with its top at 2.90 eV. Those with no finished band include one of 5.91 Å along ⟨110⟩, whose roughly relaxed middle lies at 3.39 eV.", "By the potential alone, on structures that it relaxed and with its size corrections, joining hops into one network in the ac plane takes 0.23 eV more than its own easiest path.", "Joining hops into one network in all three directions takes 3.57 eV, by a calculation that rests partly on structures which only the potential relaxed. The search tries no hop longer than 6.3 Å, and the 3.57 eV hop is nearly that long, so it may have missed a lower path.", "In the supercell the potential has 2.34 eV for the saddle that limits its own easiest path, and on the same structures, with no atom moved, a second potential, MACE-MPA-0, has 2.43 eV.", "The remaining notes are on the crystal's structure and ground state.", "The magnetic order is undecided, since the lowest states are too close to rank with confidence."]}, "run_times": {"this_property": ["The learned potential PET-OMat, relaxations and nudged elastic bands for a vacancy's hops, then single points of the smaller cell in MACE-MPA-0 (79 atoms, at least 3 paths, minima and saddles relaxed again with 319 atoms): 15 min on 16 vCPUs (AMD EPYC).", "The learned potential PET-OMat, finite-difference Hessian to precondition DFT's steps, 3 runs (79 atoms): 36 to 44 s each on 4 vCPUs (Intel Xeon), summing to 1.9 min.", "r²SCAN single point, 6 runs (79 atoms, 48 k-points, spin-polarised): 3.5 to 14 min each on 16 vCPUs, summing to 50 min.", "Together these used 18 vCPU-hours."]}}